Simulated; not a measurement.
{"formula": "Ca2ZnBiAs", "space_group": "P2_1/m", "property": "band gap", "method": {"name": "HSE06, without phonons or spin–orbit coupling, but for the values that name the coupling", "program": "dft", "known_error": "In our tests on 56 compounds of Tl, Pb or Bi, HSE06 without spin–orbit coupling missed the measured gap by 0.5 eV on average, and was usually too wide."}, "notes": ["The change that spin–orbit coupling makes to the gap is from HSE06 made self-consistent with it.", "In our tests on 16 gaps under 4 eV, HSE06 with the coupling was 0.2 eV narrower than measured on average, and it can be 1 eV narrower in an ionic crystal."], "structure": {"cell": {"a": 7.471, "b": 4.366, "c": 8.913, "beta": 105.8}, "sites": [["Ca", "2e", 0.1857, 0.25, 0.3964], ["Ca", "2e", 0.2244, 0.25, 0.9764], ["Zn", "2e", 0.511, 0.25, 0.7321], ["Bi", "2e", 0.7073, 0.25, 0.302], ["As", "2e", 0.8354, 0.25, 0.8213]], "relaxed_in": "r²SCAN+rVV10", "starting_structure": "a calculated one from the Alexandria database"}, "values": {"band_gap_eV": 0.73, "gap_type": "direct", "valence_top_at": "Γ", "conduction_bottom_at": "Γ", "least_direct_gap_eV": 0.73, "band_gap_with_spin_orbit_eV": 0.54, "gap_type_with_spin_orbit": "indirect, but nearly direct", "least_direct_gap_with_spin_orbit_eV": 0.56}, "ground_state": {"method": "r²SCAN+rVV10", "program": "dft", "energy_above_hull_meV_per_atom": 63, "band_gap_eV": 0.47, "band_gap_with_spin_orbit_eV": 0.33, "magnetic_order": "none"}, "notes_on_the_results": {"notes": ["The coupling changes the ground state's gap by at most a third, and on average narrows its direct gaps by under a third of the least one, so the bands are taken not to be inverted by it."]}, "run_times": {"this_property": ["HSE06 single point with band energies, 3 runs (10 atoms): from 17 s (18 k-points, bands at 6 k-points) to 26 s (48 k-points, bands at 5 k-points) on 16 vCPUs (AMD EPYC), summing to 68 s.", "HSE06+SOC single point with band energies (10 atoms, 45 k-points, bands at 1 k-point): 81 s on 32 vCPUs (AMD EPYC).", "Together these used 61 vCPU-minutes."]}}